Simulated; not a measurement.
{"formula": "LuPu2O4", "space_group": "Fd-3m", "property": "magnetic ordering temperature, exchange couplings and magnons", "method": {"name": "r²SCAN linear response, with a classical Monte Carlo", "program": "The DFT code and UppASD 6.0.2", "known_error": "Our tests had too few crystals with such spins to give its error, but a weak ferromagnet's temperature can be over ten times too high."}, "notes": ["These values belong to the calculated collinear order, which may well not be the real one, and another order would have others.", "The spins are turned slightly, with all the electrons free to relax, and the energy is mapped on E = −Σ J e·e over pairs of unit vectors, so a positive J favours parallel spins.", "The response is on a k-mesh of 432 points, with 152 empty bands and a smearing of 0.1 eV.", "The response leaves out the U with which the crystal was relaxed.", "The Curie–Weiss temperature is much rougher than an ordering temperature, and can have the wrong sign where couplings compete.", "The remaining notes are on the crystal's structure and ground state.", "The ground state's moments on plutonium are the spins alone, without the orbital moments that spin–orbit coupling brings. The real moments on plutonium, and their order, may be quite different, and in many such metals they vanish.", "An order of f orbitals can distort a crystal far more here than it really does.", "r²SCAN+U can choose the wrong magnetic order, or give one to a crystal that really has none."], "caution": "Some of these results are doubtful; see the notes after them.", "structure": {"origin_choice": 2, "cell": {"a": 9.782}, "sites": [["Lu", "8a", 0.125, 0.125, 0.125], ["Pu", "16d", 0.5, 0.5, 0.5], ["O", "32e", 0.2495, 0.2495, 0.2495]], "relaxed_in": "r²SCAN+U (U = 1 eV on Pu)", "starting_structure": "a calculated one from the Open Quantum Materials Database"}, "values": {"curie_temperature_K": null}, "ground_state": {"method": "r²SCAN+U", "program": "dft", "energy_above_hull_meV_per_atom": 204, "magnetic_order": "ferromagnetic"}, "notes_on_the_results": {"notes": ["Because of the f moments of Pu, none of the figures below is given as a value.", "An oxide or a halide without a gap is often a false metal, whose couplings can be far from the real crystal's.", "In this calculation it is a metal. Its spins are Pu 5.49 μB, with what they induce around them. Spin–orbit coupling is left out, and the functional describes the f moments of Pu badly, so what follows may be far from the truth.", "The chief couplings in meV, each with the first atom's number of such neighbours: Pu–Pu +43.1 (1 at 3.46 Å), +28.0 (4 at 3.46 Å), +10.8 (1 at 3.46 Å), +0.7 (6 at 5.99 Å), +0.2 (6 at 5.99 Å), +0.03 to +0.45 (12 at 6.92 Å).", "All of one atom's couplings add up to: Pu +175 meV. The model fades them out between 7 and 14 Å, and each sum is of the faded ones, though the chief couplings are given whole. Pairs that the crystal's symmetry relates have different couplings in this order, which no Heisenberg model on a rigid lattice would give. One cause may be that the order strains the cell, so that the pairs' lengths differ from those listed by up to 0.09 Å. The couplings are therefore averaged for all but the magnons, and then add up to: Pu +175 meV.", "In the model this order is stable against every small turn, so no spiral, canting or other order lies lower.", "In a classical Monte Carlo (UppASD) it orders at 465 K, against 678 K in mean field. The Curie–Weiss temperature is +678 K.", "Magnons, by UppASD's linear spin-wave theory without anisotropy: their band is 105 meV wide, and the stiffness D of ħω = Dq² is 141 meV Å², the geometric mean of three principal values that run from 100 to 180. That is an exchange stiffness A of 5.3 pJ/m. The higher magnons would be broadened by the electrons' spin flips.", "The remaining notes are on the crystal's structure and ground state.", "The lowest calculated mixture of competing phases rests on the fitted energy of Pu, with which that metal's compounds can be off by 1 eV for each of its atoms. Alloys and other metal-rich compounds of Pu are left out in r²SCAN+U, and one of them might lower the mixture.", "An order of the f orbitals strains the crystal by up to 1.3% and shifts atoms by up to 0.03 Å, which is averaged out in the structure that is given.", "The crystal comes out as a metal with its U, which suits insulators: a U favours moments, and an order of charges or orbitals that would open a gap can be missed.", "Spin–orbit coupling takes the ground state's density of states at the Fermi level from 0.05 to 0.09 per eV per atom."]}, "run_times": {"this_property": ["r²SCAN single point (14 atoms, 4×4×4 k-mesh, spin-polarised, light settings): 42 s on 4 vCPUs (AMD EPYC).", "r²SCAN single point with exchange couplings (14 atoms, 432 k-points, spin-polarised): 30 min on 16 vCPUs (AMD EPYC).", "UppASD, classical Heisenberg Monte Carlo temperature scan with the model's ground state and spin waves (4 spins and 396 couplings per cell, supercells of some thousands of spins): 18 s on 16 vCPUs (AMD EPYC).", "Together these used 8.1 vCPU-hours."]}}